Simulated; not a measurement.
{"material": "amorphous Al₀.₉Hf₀.₁O₁.₅₅ on monolayer WS₂", "family": "amorphous insulators on monolayer channels", "design": {"channel": "WS2", "host": "Al", "guest": "Hf", "share": 0.1, "nitrogen": 0}, "what": "one periodic stack of amorphous Al₀.₉Hf₀.₁O₁.₅₅ and monolayer WS₂, with two interfaces", "formula": "Al46Hf5W12H8O83S24", "method": "A stack is periodic, with one perfect trigonal prismatic sheet of 12 formula units between the two faces of a film of the insulator. The film was melted and quenched alone by the learned potential PET-MAD, with every mass set to 25 u, and four hydrogens on each face, which extra anions balance (two H₂O in an oxide). Restraints kept it within 21 Å, the anions apart, and each hydrogen on an anion near its face. That potential, with D3's dispersion, laid the sheet on the film and set the stack's height. Then r²SCAN+rVV10 relaxed its atoms for up to about eight steps at Γ, and r²SCAN at one other k-point lined up the sheet and the film's middle by the potentials at their atoms. The insulator's edges are medians over 6 cells of the glass alone, which PET-MAD quenched and r²SCAN relaxed. They are from PBE0 with 1/ε∞ of exact exchange, in one snapshot of PET-MAD's zero-point and 300 K vibrations. The sheet is cut from the 2H crystal, as r²SCAN+rVV10 relaxes that. Its edges are the free sheet's in HSE06, each moved as spin–orbit coupling moves r²SCAN's. The code is our DFT code, but for the crystal, the spin–orbit shifts and the glass's ε∞, which are VASP's.", "check_against_measurements": {"summary": "This method failed its check, against 20 barriers for holes by photoemission on MoS₂ and WS₂ of one or more layers. A change of insulator was 1.31 eV off (root mean square), where 0.5 was allowed and predicting no change gives 1.28. The values were 1.0 eV off, and the worst, one each of TiO₂ and ZnO, 2.5 eV. Three changes of channel on silica were 0.95 eV off, against 0.57. Six conduction edges by internal photoemission were from 0.4 eV too low to 1.4 eV too high. These figures are from before hydrogen was tethered to the anions in the melt. The channel's gap, which the barrier for electrons subtracts, is unchecked, as are the density, the permittivity and the bonds.", "properties": {}}, "caveats": ["The barriers rest on the dipoles of the film's faces, which the potential and the assumed amount of hydrogen set, and the standard errors leave that out. The potential feels no long-range field, and nothing keeps a film unpolarised. So a stack's barriers are for the film's middle, between faces whose own can differ by 2 eV. An insulator that is grown on a sheet may meet it quite differently, and its screening of the sheet's gap isn't included.", "A stack has a gap if r²SCAN gives it over 0.3 eV at its one k-point. The others are averaged in, and the mean is unsound if they are the majority.", "By our own rule, a cell is partly crystallised if its cations' strongest Bragg peak is over half a perfect crystal's. Glassy ones have 0.15 to 0.4 of it, and some lie between.", "The hybrid's gaps of these glasses can miss those of real films by about 2 eV either way. Silica's is 9.9 eV against a measured 8.9 (Afanas'ev and Stesmans, 2000).", "The quick quench leaves defects in some films, such as molecules of water, or silicon with under four anions."], "against_photoemission": "This very pair wasn't compared. In the check's Al₂O₃ on monolayer WS₂, the barrier for holes is 0.32 eV above one group's measured value. This design may miss by another amount.", "this_stack": {"electron_barrier_ev": 1.574, "hole_barrier_ev": 3.442, "r2scan_gap_at_one_k_point_ev": 2.443}, "mean_of_all_stacks": {"electron_barrier_ev": 1.813, "hole_barrier_ev": 3.204, "percent_with_a_gap": 100.0}, "partly_crystallised": false, "strongest_bragg_peak_of_the_cations": 0.281, "closest_pair_across_without_hydrogen": {"atoms": "S–O", "angstrom": 2.97}, "hydrogens_on_no_anion": 0, "oxygens_with_two_or_more_hydrogens": 1, "quench_ps": 13.8, "structure_from_learned_potential": {"lattice_angstrom": [[10.97, 0.0, 0.0], [-5.485, 9.5, 0.0], [0.0, 0.0, 25.722]], "sites_fractional": [["W", 0.1834, 0.6724, 0.0501], ["S", 0.8505, 0.3392, 0.99], ["S", 0.8521, 0.3411, 0.1116], ["W", 0.351, 0.0066, 0.051], ["S", 0.0173, 0.673, 0.9893], ["S", 0.0183, 0.674, 0.1109], ["W", 0.1846, 0.1734, 0.0503], ["S", 0.8514, 0.8403, 0.989], ["S", 0.8508, 0.8396, 0.1107], ["W", 0.352, 0.5072, 0.0498], ["S", 0.0183, 0.1737, 0.9895], ["S", 0.0184, 0.1738, 0.1112], ["W", 0.5193, 0.8396, 0.05], ["S", 0.1844, 0.5064, 0.9894], ["S", 0.1862, 0.508, 0.1106], ["W", 0.518, 0.3401, 0.0504], ["S", 0.1859, 0.0072, 0.9895], ["S", 0.1843, 0.0067, 0.1112], ["W", 0.6847, 0.6734, 0.0495], ["S", 0.3522, 0.3402, 0.9893], ["S", 0.3518, 0.3412, 0.1106], ["W", 0.8517, 0.0068, 0.0502], ["S", 0.5183, 0.6733, 0.9887], ["S", 0.5187, 0.6732, 0.1102], ["W", 0.6853, 0.1728, 0.0512], ["S", 0.351, 0.8391, 0.9903], ["S", 0.3516, 0.8391, 0.1102], ["W", 0.8511, 0.5064, 0.0503], ["S", 0.5191, 0.1729, 0.9911], ["S", 0.5174, 0.1734, 0.1117], ["W", 0.0179, 0.8403, 0.05], ["S", 0.684, 0.5056, 0.9893], ["S", 0.6841, 0.5075, 0.1109], ["W", 0.0179, 0.34, 0.0505], ["S", 0.6852, 0.0075, 0.9896], ["S", 0.6847, 0.0053, 0.1113], ["O", 0.6823, 0.6871, 0.5961], ["O", 0.9274, 0.9286, 0.7382], ["O", 0.7291, 0.8904, 0.6616], ["O", 0.236, 0.9885, 0.4929], ["O", 0.7489, 0.5566, 0.5032], ["Al", 0.641, 0.1725, 0.5585], ["O", 0.2032, 0.5399, 0.7861], ["O", 0.9841, 0.9829, 0.3298], ["O", 0.6788, 0.0808, 0.7096], ["O", 0.6202, 0.1851, 0.3117], ["Al", 0.6056, 0.014, 0.3239], ["Al", 0.0489, 0.4269, 0.7416], ["Al", 0.5618, 0.1, 0.4348], ["Al", 0.3213, 0.473, 0.7889], ["Al", 0.8715, 0.6074, 0.7306], ["Al", 0.5726, 0.7249, 0.8374], ["O", 0.5773, 0.1253, 0.8025], ["Al", 0.6238, 0.6945, 0.3893], ["O", 0.2935, 0.8108, 0.2234], ["Al", 0.2751, 0.8486, 0.7034], ["O", 0.1029, 0.4166, 0.2311], ["O", 0.9512, 0.5091, 0.7367], ["Al", 0.3759, 0.6986, 0.5443], ["O", 0.2835, 0.6234, 0.4859], ["O", 0.4907, 0.2737, 0.8894], ["O", 0.7763, 0.85, 0.4122], ["Al", 0.6323, 0.5372, 0.5548], ["Al", 0.3566, 0.7333, 0.4269], ["Al", 0.3718, 0.2439, 0.7573], ["O", 0.9944, 0.4651, 0.3277], ["Al", 0.0882, 0.2012, 0.4701], ["Al", 0.4966, 0.4202, 0.8637], ["Al", 0.9701, 0.9509, 0.4078], ["O", 0.6706, 0.0551, 0.5984], ["O", 0.0105, 0.0019, 0.4763], ["O", 0.5944, 0.5989, 0.8713], ["O", 0.5301, 0.1092, 0.5049], ["O", 0.3006, 0.3206, 0.2295], ["O", 0.4715, 0.6228, 0.2231], ["Al", 0.3022, 0.7204, 0.8095], ["Al", 0.6202, 0.5507, 0.7652], ["O", 0.5283, 0.1726, 0.6091], ["Al", 0.0525, 0.6358, 0.3585], ["Al", 0.9795, 0.1462, 0.336], ["O", 0.0324, 0.7692, 0.5559], ["O", 0.3801, 0.8402, 0.7581], ["O", 0.5543, 0.7941, 0.5393], ["O", 0.9369, 0.661, 0.3966], ["O", 0.6439, 0.0269, 0.3933], ["Al", 0.2696, 0.0916, 0.4346], ["Al", 0.0571, 0.9089, 0.6984], ["O", 0.2702, 0.3297, 0.7486], ["O", 0.7463, 0.505, 0.6008], ["Al", 0.1168, 0.5199, 0.4577], ["O", 0.4537, 0.3189, 0.3207], ["O", 0.5159, 0.3837, 0.795], ["O", 0.1727, 0.0975, 0.6987], ["Al", 0.1646, 0.773, 0.6024], ["O", 0.7835, 0.0969, 0.4865], ["O", 0.8033, 0.3204, 0.5424], ["Al", 0.2973, 0.3857, 0.5709], ["O", 0.3157, 0.8248, 0.559], ["O", 0.3175, 0.0979, 0.8041], ["O", 0.6868, 0.5403, 0.7038], ["O", 0.2643, 0.0878, 0.3017], ["Al", 0.7563, 0.6344, 0.646], ["Al", 0.2998, 0.8018, 0.2898], ["O", 0.299, 0.6341, 0.3036], ["O", 0.9887, 0.2422, 0.7443], ["Al", 0.4931, 0.6882, 0.2852], ["O", 0.7349, 0.2879, 0.4336], ["Al", 0.6005, 0.4725, 0.3401], ["O", 0.0646, 0.5745, 0.5966], ["O", 0.4395, 0.9945, 0.8872], ["O", 0.2531, 0.2888, 0.6308], ["O", 0.8426, 0.1773, 0.3193], ["Al", 0.3649, 0.9483, 0.5075], ["Al", 0.1671, 0.9232, 0.8084], ["O", 0.2999, 0.5479, 0.5865], ["O", 0.0363, 0.3367, 0.4606], ["O", 0.9586, 0.5109, 0.4777], ["O", 0.4364, 0.1379, 0.403], ["O", 0.9882, 0.1481, 0.6517], ["O", 0.4113, 0.9016, 0.4491], ["O", 0.5924, 0.6258, 0.3226], ["O", 0.1307, 0.7802, 0.3142], ["O", 0.9258, 0.7308, 0.6757], ["O", 0.1454, 0.4327, 0.6838], ["Hf", 0.3321, 0.1386, 0.6428], ["O", 0.4805, 0.7075, 0.4006], ["O", 0.1783, 0.6318, 0.4019], ["Al", 0.5283, 0.0172, 0.7512], ["Al", 0.7715, 0.0098, 0.4287], ["Al", 0.1437, 0.4586, 0.2959], ["O", 0.4502, 0.2595, 0.6984], ["O", 0.4123, 0.9553, 0.3256], ["Hf", 0.8498, 0.0479, 0.7097], ["O", 0.1396, 0.8487, 0.745], ["Al", 0.1492, 0.2641, 0.6929], ["Al", 0.072, 0.9426, 0.5314], ["O", 0.8042, 0.6595, 0.7848], ["Al", 0.1874, 0.5522, 0.6349], ["Al", 0.4732, 0.1474, 0.846], ["O", 0.1338, 0.9543, 0.3958], ["O", 0.7269, 0.8649, 0.8137], ["Al", 0.1209, 0.9379, 0.3276], ["Al", 0.0696, 0.1349, 0.593], ["O", 0.3194, 0.4027, 0.8535], ["O", 0.1483, 0.2972, 0.3183], ["Al", 0.2851, 0.2604, 0.292], ["O", 0.2414, 0.232, 0.4394], ["Hf", 0.9024, 0.5439, 0.5508], ["O", 0.2544, 0.7221, 0.658], ["O", 0.4963, 0.6105, 0.7773], ["O", 0.1911, 0.9068, 0.6499], ["Al", 0.801, 0.3159, 0.3272], ["Al", 0.8568, 0.282, 0.4805], ["Al", 0.8701, 0.8439, 0.8013], ["O", 0.4321, 0.0132, 0.6908], ["O", 0.7414, 0.4375, 0.3463], ["O", 0.9259, 0.9699, 0.5691], ["O", 0.5849, 0.8678, 0.2923], ["Al", 0.5864, 0.0821, 0.6523], ["O", 0.6252, 0.5372, 0.4068], ["O", 0.1965, 0.7872, 0.8385], ["O", 0.1847, 0.0666, 0.5805], ["Hf", 0.7799, 0.5, 0.4292], ["O", 0.4345, 0.7554, 0.8534], ["O", 0.953, 0.1129, 0.4049], ["O", 0.0219, 0.9081, 0.837], ["O", 0.1314, 0.2615, 0.5403], ["Al", 0.4408, 0.1381, 0.331], ["Hf", 0.7214, 0.8936, 0.5857], ["O", 0.4583, 0.4228, 0.549], ["H", 0.1277, 0.4919, 0.2067], ["H", 0.2256, 0.3369, 0.218], ["H", 0.3554, 0.7879, 0.2048], ["H", 0.4257, 0.5221, 0.2181], ["H", 0.4223, 0.9882, 0.9244], ["H", 0.1621, 0.7629, 0.8736], ["H", 0.2368, 0.3167, 0.8637], ["H", 0.4519, 0.9131, 0.8761]]}, "structure_after_r2scan": {"lattice_angstrom": [[10.97, 0.0, 0.0], [-5.485, 9.5, 0.0], [0.0, 0.0, 25.722]], "sites_fractional": [["W", 0.2812, 0.7093, 0.0518], ["S", 0.9486, 0.3765, 0.9901], ["S", 0.9489, 0.3777, 0.1119], ["W", 0.4495, 0.0445, 0.052], ["S", 0.1163, 0.7111, 0.99], ["S", 0.114, 0.7093, 0.1123], ["W", 0.283, 0.2113, 0.0514], ["S", 0.9494, 0.8773, 0.9903], ["S", 0.9492, 0.8773, 0.1124], ["W", 0.4498, 0.5456, 0.0519], ["S", 0.1164, 0.2109, 0.9901], ["S", 0.116, 0.2109, 0.1123], ["W", 0.6178, 0.8774, 0.0521], ["S", 0.2829, 0.5444, 0.9904], ["S", 0.2815, 0.5432, 0.1127], ["W", 0.6159, 0.3774, 0.0511], ["S", 0.2823, 0.0437, 0.9908], ["S", 0.2823, 0.0444, 0.1128], ["W", 0.7825, 0.7107, 0.0512], ["S", 0.4493, 0.3799, 0.991], ["S", 0.4498, 0.3779, 0.1125], ["W", 0.9497, 0.0442, 0.0513], ["S", 0.6162, 0.7116, 0.9905], ["S", 0.6174, 0.7109, 0.113], ["W", 0.7822, 0.2102, 0.0515], ["S", 0.4502, 0.8757, 0.9922], ["S", 0.4496, 0.8767, 0.1125], ["W", 0.9487, 0.5438, 0.0507], ["S", 0.6158, 0.21, 0.9906], ["S", 0.6162, 0.2114, 0.1127], ["W", 0.1158, 0.8771, 0.0516], ["S", 0.7818, 0.5439, 0.9899], ["S", 0.7827, 0.5439, 0.1121], ["W", 0.1159, 0.3773, 0.0512], ["S", 0.7827, 0.0437, 0.9905], ["S", 0.784, 0.0448, 0.1128], ["O", 0.6576, 0.6783, 0.5947], ["O", 0.8989, 0.9151, 0.7383], ["O", 0.7063, 0.8794, 0.6601], ["O", 0.2125, 0.9806, 0.4921], ["O", 0.7249, 0.5477, 0.5026], ["Al", 0.6157, 0.1624, 0.559], ["O", 0.1742, 0.5245, 0.7868], ["O", 0.9616, 0.9757, 0.3285], ["O", 0.6504, 0.0645, 0.7099], ["O", 0.5988, 0.1799, 0.3102], ["Al", 0.5859, 0.0099, 0.3231], ["Al", 0.0212, 0.4141, 0.7415], ["Al", 0.5375, 0.0918, 0.4345], ["Al", 0.2928, 0.4579, 0.7896], ["Al", 0.8426, 0.594, 0.73], ["Al", 0.5436, 0.7099, 0.8383], ["O", 0.5502, 0.1094, 0.8034], ["Al", 0.6009, 0.6869, 0.3892], ["O", 0.2742, 0.8184, 0.2231], ["Al", 0.2476, 0.8367, 0.7035], ["O", 0.0895, 0.4168, 0.2293], ["O", 0.9229, 0.4959, 0.7359], ["Al", 0.35, 0.6887, 0.5441], ["O", 0.2586, 0.6146, 0.4856], ["O", 0.4648, 0.2577, 0.8896], ["O", 0.7537, 0.843, 0.4116], ["Al", 0.6076, 0.5277, 0.5539], ["Al", 0.3325, 0.7248, 0.4266], ["Al", 0.3457, 0.2314, 0.758], ["O", 0.9728, 0.459, 0.3255], ["Al", 0.0647, 0.1931, 0.4698], ["Al", 0.4699, 0.4045, 0.8648], ["Al", 0.948, 0.9446, 0.4066], ["O", 0.6456, 0.0451, 0.599], ["O", 0.9874, 0.9941, 0.4753], ["O", 0.5671, 0.5837, 0.8711], ["O", 0.506, 0.0993, 0.505], ["O", 0.282, 0.3161, 0.2285], ["O", 0.4567, 0.6158, 0.2226], ["Al", 0.2719, 0.7051, 0.8104], ["Al", 0.5923, 0.5379, 0.7655], ["O", 0.5013, 0.1599, 0.6095], ["Al", 0.0306, 0.629, 0.3574], ["Al", 0.9571, 0.1392, 0.3346], ["O", 0.0076, 0.76, 0.5553], ["O", 0.3501, 0.8258, 0.759], ["O", 0.5284, 0.7857, 0.5391], ["O", 0.9152, 0.6519, 0.3966], ["O", 0.6214, 0.0213, 0.3929], ["Al", 0.2469, 0.0849, 0.4339], ["Al", 0.0287, 0.8965, 0.698], ["O", 0.2431, 0.3158, 0.7486], ["O", 0.7199, 0.4951, 0.6004], ["Al", 0.0924, 0.5106, 0.4571], ["O", 0.4328, 0.3132, 0.3202], ["O", 0.4895, 0.3709, 0.7955], ["O", 0.1423, 0.0845, 0.6973], ["Al", 0.1387, 0.7627, 0.6019], ["O", 0.7616, 0.0879, 0.4863], ["O", 0.7789, 0.3102, 0.5432], ["Al", 0.2722, 0.3764, 0.5708], ["O", 0.2899, 0.8149, 0.5585], ["O", 0.2909, 0.0839, 0.8042], ["O", 0.6579, 0.5295, 0.7035], ["O", 0.2433, 0.082, 0.301], ["Al", 0.7281, 0.6245, 0.6456], ["Al", 0.2807, 0.7987, 0.2889], ["O", 0.2798, 0.6308, 0.302], ["O", 0.962, 0.2297, 0.7436], ["Al", 0.4746, 0.684, 0.2839], ["O", 0.7093, 0.2793, 0.4348], ["Al", 0.5795, 0.4667, 0.3397], ["O", 0.0384, 0.5645, 0.5968], ["O", 0.4067, 0.9767, 0.888], ["O", 0.2268, 0.2786, 0.6306], ["O", 0.8194, 0.1699, 0.3183], ["Al", 0.34, 0.9392, 0.5071], ["Al", 0.1391, 0.9101, 0.8083], ["O", 0.2742, 0.5384, 0.5864], ["O", 0.0117, 0.3273, 0.4605], ["O", 0.934, 0.5009, 0.4777], ["O", 0.4138, 0.1315, 0.4024], ["O", 0.9614, 0.1379, 0.651], ["O", 0.3863, 0.8931, 0.4485], ["O", 0.571, 0.6201, 0.3226], ["O", 0.11, 0.7741, 0.3136], ["O", 0.8982, 0.7186, 0.6753], ["O", 0.1196, 0.422, 0.6839], ["Hf", 0.3045, 0.1267, 0.6428], ["O", 0.4582, 0.6999, 0.4015], ["O", 0.1545, 0.6223, 0.4012], ["Al", 0.5005, 0.0017, 0.7519], ["Al", 0.7486, 0.0025, 0.4279], ["Al", 0.1243, 0.4542, 0.2946], ["O", 0.4216, 0.246, 0.6988], ["O", 0.3923, 0.9501, 0.3256], ["Hf", 0.8234, 0.0354, 0.7091], ["O", 0.1128, 0.8383, 0.7445], ["Al", 0.1218, 0.2523, 0.6929], ["Al", 0.0484, 0.9343, 0.5304], ["O", 0.7767, 0.6464, 0.7846], ["Al", 0.1615, 0.5418, 0.6351], ["Al", 0.4455, 0.1303, 0.8468], ["O", 0.1117, 0.9486, 0.3946], ["O", 0.6976, 0.8499, 0.8144], ["Al", 0.0992, 0.9316, 0.3263], ["Al", 0.0449, 0.1253, 0.5928], ["O", 0.2925, 0.3864, 0.8535], ["O", 0.1262, 0.2907, 0.3167], ["Al", 0.2647, 0.2547, 0.2909], ["O", 0.2176, 0.2244, 0.4389], ["Hf", 0.8768, 0.5345, 0.5507], ["O", 0.2294, 0.7117, 0.6579], ["O", 0.4675, 0.5962, 0.7776], ["O", 0.1647, 0.8952, 0.6497], ["Al", 0.7797, 0.3103, 0.3249], ["Al", 0.8323, 0.2733, 0.481], ["Al", 0.8413, 0.8306, 0.8016], ["O", 0.4055, 0.0003, 0.6915], ["O", 0.7197, 0.4301, 0.3459], ["O", 0.9023, 0.9603, 0.5681], ["O", 0.5649, 0.8636, 0.2913], ["Al", 0.5592, 0.0696, 0.6528], ["O", 0.6032, 0.5301, 0.4066], ["O", 0.164, 0.7706, 0.8381], ["O", 0.1608, 0.0576, 0.5798], ["Hf", 0.757, 0.4912, 0.4288], ["O", 0.4039, 0.7382, 0.854], ["O", 0.9296, 0.1053, 0.4035], ["O", 0.9941, 0.8959, 0.8366], ["O", 0.1069, 0.2521, 0.5401], ["Al", 0.4194, 0.1321, 0.3302], ["Hf", 0.698, 0.8851, 0.5842], ["O", 0.4332, 0.414, 0.5487], ["H", 0.1218, 0.4957, 0.2061], ["H", 0.2085, 0.3358, 0.2178], ["H", 0.3507, 0.8294, 0.2017], ["H", 0.4086, 0.5147, 0.218], ["H", 0.37, 0.9629, 0.9232], ["H", 0.1158, 0.7363, 0.8708], ["H", 0.2076, 0.311, 0.8683], ["H", 0.42, 0.8951, 0.8784]]}, "definitions": "The barrier for holes is the channel's valence edge less the insulator's, and that for electrons is the insulator's conduction edge less the channel's. By our own rule, the glass's valence edge passes over one filled level for every 20 anions, which in oxides usually puts it 0.2 to 0.7 eV under the highest, and with nitrogen can put it further. Its conduction edge passes over up to as many empty levels that are spread over fewer than ten atoms.", "run_times": ["r²SCAN and HSE06 on the channel in our DFT code, 2 runs (3 to 12 atoms): 22 to 28 s each on 16 vCPUs (AMD EPYC, Intel Xeon).", "melt, quench and vibrations of the glass with PET-MAD, 6 runs (120 atoms): 1,011 to 3,952 s each on 4 vCPUs (AMD EPYC, Intel Xeon).", "r²SCAN relaxation of the glass in our DFT code, 6 runs (120 atoms): 106 to 282 s each on 16 vCPUs (AMD EPYC, Intel Xeon).", "levels of the glass in our DFT code, once with HSE06 and twice with dielectric-dependent PBE0, 6 runs (120 atoms): 231 to 403 s each on 16 vCPUs (AMD EPYC, Intel Xeon).", "melt and quench of the film with PET-MAD, 16 runs (142 atoms): 1,057 to 2,315 s each on 4 vCPUs (AMD EPYC, Intel Xeon).", "relaxation of the sheet on the film with PET-MAD and D3, 16 runs (178 atoms): 296 to 749 s each on 4 vCPUs (AMD EPYC, Intel Xeon).", "r²SCAN+rVV10 relaxation of the stack in our DFT code, 16 runs (178 atoms): 71 to 181 s each on 16 vCPUs (AMD EPYC, Intel Xeon)."]}